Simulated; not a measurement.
{"formula": "Eu2GeS4", "space_group": "P2_1", "property": "infrared spectrum", "method": {"name": "r²SCAN, from the harmonic vibrations at Γ and the Born charges, with those charges from Berry phases, and with the electronic permittivity in HSE06", "program": "dft", "known_error": "In our tests of r²SCAN on 200 measured infrared and Raman lines of 41 crystals, half of the frequencies were within 1.6% and nine in ten within 7%, soft ones worst, but no intensity was compared with a measurement; none of those tests was on a magnet."}, "notes": ["In our tests HSE06's electronic permittivity was 5% below the measured one in MnO, but 20 and 51% above it in two compounds of Eu.", "By symmetry, the optical modes are 20A + 19B, seen in both Raman and infrared spectra.", "Only a few kinds of bond are examined in naming a mode's motion, so it may also stretch others.", "The lines are at their harmonic, transverse frequencies. Stability away from Γ wasn't calculated. Intensities are areas, averaged over directions and for a mole of the formula as it's written. A relative one has the largest as 100. Brackets give the direction of the field that is absorbed. Only the main shares of the kinetic energy are given.", "The remaining notes are on the crystal's structure and ground state.", "r²SCAN can make the volume of a compound of divalent Eu 5% too small.", "r²SCAN puts europium's filled 4f states too high, so the real gap may be much wider than r²SCAN's.", "r²SCAN can choose the wrong magnetic order, or give one to a crystal that really has none."], "structure": {"cell": {"a": 6.646, "b": 6.793, "c": 8.025, "beta": 107.98}, "sites": [["Eu", "2a", 0.2161, 0, 0.0519], ["Eu", "2a", 0.2605, 0.9899, 0.5655], ["Ge", "2a", 0.2344, 0.53, 0.8035], ["S", "2a", 0.011, 0.2647, 0.264], ["S", "2a", 0.0302, 0.2644, 0.7487], ["S", "2a", 0.4155, 0.5763, 0.0826], ["S", "2a", 0.4298, 0.5639, 0.6256]], "relaxed_in": "r²SCAN", "starting_structure": "a calculated one from the Materials Project"}, "values": {"infrared_active_lines": 39, "strongest_line_cm-1": 378, "its_intensity_km_per_mol": 374, "total_intensity_km_per_mol": 1956, "highest_polar_longitudinal_frequency_cm-1": 419, "lines": [{"frequency_cm-1": 60, "symmetry": "A (∥ b)", "relative_intensity": 0, "raman_active": true, "kinetic_energy": "Eu 89%"}, {"frequency_cm-1": 60, "symmetry": "B (⊥ b)", "relative_intensity": 0, "raman_active": true, "kinetic_energy": "Eu 96%"}, {"frequency_cm-1": 64, "symmetry": "A (∥ b)", "relative_intensity": 0, "raman_active": true, "kinetic_energy": "Eu 98%"}, {"frequency_cm-1": 67, "symmetry": "B (⊥ b)", "relative_intensity": 3, "raman_active": true, "kinetic_energy": "Eu 92%"}, {"frequency_cm-1": 69, "symmetry": "A (∥ b)", "relative_intensity": 5, "raman_active": true, "kinetic_energy": "Eu 65%, S 22%"}, {"frequency_cm-1": 71, "symmetry": "B (⊥ b)", "relative_intensity": 0, "raman_active": true, "kinetic_energy": "Eu 72%, Ge 19%"}, {"frequency_cm-1": 75, "symmetry": "A (∥ b)", "relative_intensity": 0, "raman_active": true, "kinetic_energy": "Eu 94%"}, {"frequency_cm-1": 83, "symmetry": "A (∥ b)", "relative_intensity": 25, "raman_active": true, "kinetic_energy": "S 45%, Eu 40%, Ge 16%"}, {"frequency_cm-1": 91, "symmetry": "A (∥ b)", "relative_intensity": 0, "raman_active": true, "kinetic_energy": "Eu 83%"}, {"frequency_cm-1": 100, "symmetry": "B (⊥ b)", "relative_intensity": 2, "raman_active": true, "kinetic_energy": "Eu 35%, S 35%, Ge 30%", "motion": "shifts GeS₄ groups"}, {"frequency_cm-1": 107, "symmetry": "B (⊥ b)", "relative_intensity": 7, "raman_active": true, "kinetic_energy": "Eu 70%, S 24%"}, {"frequency_cm-1": 110, "symmetry": "A (∥ b)", "relative_intensity": 0, "raman_active": true, "kinetic_energy": "S 72%, Ge 17%"}, {"frequency_cm-1": 115, "symmetry": "B (⊥ b)", "relative_intensity": 30, "raman_active": true, "kinetic_energy": "Eu 37%, S 34%, Ge 29%"}, {"frequency_cm-1": 118, "symmetry": "B (⊥ b)", "relative_intensity": 18, "raman_active": true, "kinetic_energy": "S 60%, Eu 20%, Ge 19%"}, {"frequency_cm-1": 119, "symmetry": "B (⊥ b)", "relative_intensity": 14, "raman_active": true, "kinetic_energy": "S 52%, Eu 32%, Ge 15%"}, {"frequency_cm-1": 119, "symmetry": "A (∥ b)", "relative_intensity": 0, "raman_active": true, "kinetic_energy": "S 54%, Ge 38%", "motion": "shifts GeS₄ groups"}, {"frequency_cm-1": 126, "symmetry": "A (∥ b)", "relative_intensity": 0, "raman_active": true, "kinetic_energy": "S 39%, Ge 37%, Eu 24%", "motion": "shifts GeS₄ groups"}, {"frequency_cm-1": 144, "symmetry": "A (∥ b)", "relative_intensity": 0, "raman_active": true, "kinetic_energy": "S 67%, Ge 26%"}, {"frequency_cm-1": 153, "symmetry": "A (∥ b)", "relative_intensity": 0, "raman_active": true, "kinetic_energy": "S 93%", "motion": "turns GeS₄ groups"}, {"frequency_cm-1": 153, "symmetry": "B (⊥ b)", "relative_intensity": 7, "raman_active": true, "kinetic_energy": "S 83%", "motion": "turns GeS₄ groups"}, {"frequency_cm-1": 165, "symmetry": "B (⊥ b)", "relative_intensity": 3, "raman_active": true, "kinetic_energy": "S 97%", "motion": "turns GeS₄ groups"}, {"frequency_cm-1": 175, "symmetry": "A (∥ b)", "relative_intensity": 8, "raman_active": true, "kinetic_energy": "S 96%", "motion": "bends GeS₄ groups"}, {"frequency_cm-1": 186, "symmetry": "A (∥ b)", "relative_intensity": 2, "raman_active": true, "kinetic_energy": "S 94%", "motion": "bends GeS₄ groups"}, {"frequency_cm-1": 187, "symmetry": "B (⊥ b)", "relative_intensity": 14, "raman_active": true, "kinetic_energy": "S 91%", "motion": "bends GeS₄ groups"}, {"frequency_cm-1": 198, "symmetry": "B (⊥ b)", "relative_intensity": 21, "raman_active": true, "kinetic_energy": "S 90%", "motion": "bends GeS₄ groups"}, {"frequency_cm-1": 199, "symmetry": "A (∥ b)", "relative_intensity": 37, "raman_active": true, "kinetic_energy": "S 90%", "motion": "bends GeS₄ groups"}, {"frequency_cm-1": 211, "symmetry": "B (⊥ b)", "relative_intensity": 9, "raman_active": true, "kinetic_energy": "S 94%", "motion": "bends GeS₄ groups"}, {"frequency_cm-1": 221, "symmetry": "B (⊥ b)", "relative_intensity": 32, "raman_active": true, "kinetic_energy": "S 83%", "motion": "bends GeS₄ groups"}, {"frequency_cm-1": 238, "symmetry": "A (∥ b)", "relative_intensity": 2, "raman_active": true, "kinetic_energy": "S 89%", "motion": "bends GeS₄ groups"}, {"frequency_cm-1": 246, "symmetry": "A (∥ b)", "relative_intensity": 1, "raman_active": true, "kinetic_energy": "S 89%", "motion": "bends GeS₄ groups"}, {"frequency_cm-1": 252, "symmetry": "B (⊥ b)", "relative_intensity": 28, "raman_active": true, "kinetic_energy": "S 87%", "motion": "bends GeS₄ groups"}, {"frequency_cm-1": 348, "symmetry": "B (⊥ b)", "relative_intensity": 19, "raman_active": true, "kinetic_energy": "S 94%", "motion": "stretches Ge–S"}, {"frequency_cm-1": 354, "symmetry": "A (∥ b)", "relative_intensity": 5, "raman_active": true, "kinetic_energy": "S 95%", "motion": "stretches Ge–S"}, {"frequency_cm-1": 372, "symmetry": "A (∥ b)", "relative_intensity": 54, "raman_active": true, "kinetic_energy": "S 70%, Ge 30%", "motion": "stretches Ge–S antisymmetrically"}, {"frequency_cm-1": 375, "symmetry": "B (⊥ b)", "relative_intensity": 8, "raman_active": true, "kinetic_energy": "S 70%, Ge 30%", "motion": "stretches Ge–S antisymmetrically"}, {"frequency_cm-1": 378, "symmetry": "B (⊥ b)", "relative_intensity": 100, "raman_active": true, "kinetic_energy": "S 67%, Ge 33%", "motion": "stretches Ge–S antisymmetrically"}, {"frequency_cm-1": 381, "symmetry": "A (∥ b)", "relative_intensity": 4, "raman_active": true, "kinetic_energy": "S 68%, Ge 32%", "motion": "stretches Ge–S antisymmetrically"}, {"frequency_cm-1": 394, "symmetry": "A (∥ b)", "relative_intensity": 9, "raman_active": true, "kinetic_energy": "S 66%, Ge 33%", "motion": "stretches Ge–S antisymmetrically"}, {"frequency_cm-1": 399, "symmetry": "B (⊥ b)", "relative_intensity": 58, "raman_active": true, "kinetic_energy": "S 68%, Ge 32%", "motion": "stretches Ge–S antisymmetrically"}]}, "ground_state": {"method": "r²SCAN", "program": "dft", "energy_above_hull_meV_per_atom": 0, "magnetic_order": "ferromagnetic"}, "notes_on_the_results": {"notes": ["The Born charges, as means over directions and each element's atoms, are 2.50 for Eu, 2.67 for Ge and −1.91 for S. A line's dipole needn't follow from the mean Born charges, since their principal values run from 1.92 to 3.23 for Eu and from −2.94 to −1.29 for S."]}, "run_times": {"this_property": ["r²SCAN finite-difference Γ-point phonons with their ground state (14 atoms, 120 k-points, spin-polarised): 18 min on 16 vCPUs (AMD EPYC).", "r²SCAN single point with Berry-phase polarisation, 43 runs (14 atoms, 180 k-points, spin-polarised): 34 s to 2.5 min each on 16 vCPUs (AMD EPYC), summing to 43 min.", "HSE06 single point (14 atoms, 24 k-points, spin-polarised): 82 s on 16 vCPUs (AMD EPYC).", "HSE06 DFPT permittivity and Born charges with their ground state (14 atoms, 24 k-points, further k-points of its own for the field's response, spin-polarised): 11 min on 32 vCPUs (Intel Xeon).", "Together these used 23 vCPU-hours."]}}